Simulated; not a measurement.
{"formula": "CeOAt", "space_group": "P4/nmm", "property": "relaxed structure and formation energy", "method": {"name": "r²SCAN+rVV10", "program": "our DFT code", "known_error": "On layered crystals in our tests, it missed measured formation enthalpies by 0.08 eV per atom and volumes by 1.9% on average."}, "notes": ["A learned potential took the relaxation's first steps, and DFT finished it. No distortion of lower symmetry was looked for, except any that an order of spins or orbitals brings, so the crystal may be unstable against one.", "The values with spin–orbit coupling rest on a further run, with no atom moved and the spins started along c. All the others leave it out. In our tests on six compounds, our DFT code and VASP differed by 0.01 eV per atom on average in the coupling's effect on the formation energy.", "The hull is built from a list of measured and predicted phases of these elements, in the same method. Most of those were relaxed by a learned potential and then loosely by DFT, which in a few left the potential's cell as it was.", "Our list of phases has no other structure of this formula, so none was compared.", "Nearly all the compounds of At from which the hull is built are copies of like elements' compounds, so a missing competing phase is likelier than usual.", "r²SCAN leaves the 4f electron of trivalent Ce at the Fermi level, which can make an insulator a metal. A partly filled 4f shell has several states in r²SCAN, and a calculation can end in one that is up to 0.1 eV per atom above the lowest. Spin–orbit coupling, left out unless a result names it, is strong in At. In our r²SCAN tests it raised four astatides' formation energies by 0.2 eV per At atom, lowered KAtF₄'s by as much, and narrowed the astatides' gaps by up to 0.9 eV.", "Astatine has no stable isotope, so this crystal is radioactive.", "Its gap is called direct or indirect in the zone of the magnetic cell, which is twice as large as the crystal's primitive cell and folds its bands.", "Beside the open 4f shell of trivalent Ce, Eu or Yb, the gap in r²SCAN+rVV10 usually opens at the 4f levels, and was 4 to 8 times too narrow in our tests on five oxides.", "r²SCAN+rVV10 can choose the wrong magnetic order, or give one to a crystal that really has none.", "The moment on Ce is the spin alone, without the orbital moment, which opposes the spin and is usually larger."], "caution": "Some of these results are doubtful; see the notes after them.", "values": {"formation_energy_eV_per_atom": -2.861, "energy_above_hull_meV_per_atom": 0, "band_gap_eV": 0.78, "gap_is_direct": true, "least_direct_gap_eV": 0.78, "density_g_per_cm3": 7.5, "volume_Å3_per_atom": 27.03, "magnetic_order": "antiferromagnetic", "kind_of_order_is_decided_in_this_method": false, "net_moment_μB_per_formula_unit": 0.0, "formation_energy_with_spin_orbit_eV_per_atom": -2.788, "band_gap_with_spin_orbit_eV": 0.74, "dimensions_of_bonding": 2, "is_polar": false, "nearest_neighbours_Å": {"Ce–O": 2.37, "Ce–At": 3.53}, "neighbours": {"Ce": "4 O at 2.37 Å and 4 At at 3.53 Å [CeO₄At₄ square antiprism; 1 more At at 4.28 Å]", "O": "4 Ce at 2.37 Å", "At": "4 Ce at 3.53 Å"}, "shortest_distances_of_other_pairs_Å": {"Ce–Ce": 3.72}, "lowest_mixture_of_other_formulas": [{"formula": "Ce7O12", "space_group": "R-3", "share_of_atoms": 0.384, "formation_energy_eV_per_atom": -3.779, "structure_is_from": "the Materials Project"}, {"formula": "Ce4O3At4", "space_group": "Pmm2", "share_of_atoms": 0.333, "formation_energy_eV_per_atom": -2.497, "structure_is_by_analogy": true}, {"formula": "CeAt3", "space_group": "P6_3/m", "share_of_atoms": 0.283, "formation_energy_eV_per_atom": -1.351, "structure_is_by_analogy": true}], "energy_above_that_mixture_meV_per_atom": -197}, "structure": {"origin_choice": 2, "cell": {"a": 4.14, "c": 9.46}, "sites": [["Ce", "2c", 0.25, 0.25, 0.1217], ["O", "2a", 0.75, 0.25, 0], ["At", "2c", 0.25, 0.25, 0.6692]], "relaxed_in": "r²SCAN+rVV10", "before_relaxation": {"source": "a guess, made by putting other elements into another crystal's structure, with its cell estimated from like compounds, by learned potentials and a fit to DFT's volumes", "space_group": "P4/nmm", "origin_choice": 2, "cell": {"a": 4.238, "c": 9.77}, "sites": [["Ce", "2c", 0.25, 0.25, 0.121], ["O", "2a", 0.75, 0.25, 0], ["At", "2c", 0.25, 0.25, 0.6819]]}}, "notes_on_the_results": {"notes": ["Two compounds that might be among its lowest competing phases, Ce₂At₅ (structure by analogy, space group P2_1/m, with 14 atoms in its primitive cell) and Ce₁₆O₂₇ (from the Materials Project, space group P1, with 86 atoms in its primitive cell), went uncalculated, so the energy above the hull may be too low.", "Through its 4 O, Ce shares edges with 4 Ce, and corners with 4 Ce (Ce–O–Ce 122°). That count leaves out At.", "The strongest bonds, judged by their lengths, form layers, and the shortest contact between those is At–At at 4.34 Å.", "The formation energy is relative to fcc Ce, O₂ molecules and solid At₂ (a calculated form, as the solid has never been made).", "The relaxed crystal is itself among the listed phases, one built by analogy with a form of NdOI.", "The magnetic order is undecided, since the states that were compared may fill their orbitals differently.", "In its magnetic order, a distortion strains the crystal by up to 0.2% and shifts atoms by up to 0.02 Å, which is averaged out in the structure that is given.", "Spin–orbit coupling changes the gap by at most a third, and on average narrows the direct gaps by under a third of the least one, so the bands are taken not to be inverted by it."]}, "run_times": {"relaxation_and_ground_state": ["The learned potential PET-MAD, first guess at the structure, which DFT may not use (6 atoms): 14 s on 4 vCPUs (Intel Xeon).", "Our DFT code, r²SCAN+rVV10 single point, 10 runs: from 19 s (6 atoms, 72 k-points, light settings) to 2.5 min (12 atoms, 36 k-points, spin-polarised, light settings) on 4 vCPUs (Intel Xeon), summing to 10 min.", "Our DFT code, r²SCAN+rVV10 single point, 2 runs (spin-polarised, light settings): 2.7 min (24 atoms, 32 k-points) and 3.0 min (12 atoms, 54 k-points) on 16 vCPUs (Intel Xeon).", "Our DFT code, r²SCAN+rVV10 relaxation (6 atoms, 100 k-points, spin-polarised, 18 steps): 7.0 min on 4 vCPUs (Intel Xeon).", "Our DFT code, r²SCAN+rVV10 relaxation, 3 runs (spin-polarised): from 44 s (6 atoms, 256 k-points, 2 steps) to 24 min (12 atoms, 60 k-points, 19 steps) on 16 vCPUs (Intel Xeon), summing to 33 min.", "Our DFT code, r²SCAN+rVV10 relaxation, with its SCF unconverged, 2 runs (12 atoms, spin-polarised): 1.8 min (60 k-points) and 3.9 min (120 k-points) on 16 vCPUs (Intel Xeon).", "Our DFT code, r²SCAN+rVV10 single point with band energies, 3 runs (12 atoms, spin-polarised): from 2.0 min (36 k-points, bands at 14 k-points) to 7.8 min (120 k-points, bands at 60 k-points) on 16 vCPUs, summing to 13 min.", "Our DFT code, r²SCAN+rVV10+SOC single point with band energies, 2 runs (12 atoms, 36 k-points): 25 min (bands at 14 k-points) and 48 min (with a search for the band edges over many further k-points) on 16 vCPUs (Intel Xeon).", "Together these used 36 vCPU-hours."]}}